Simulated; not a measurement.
{"title": "Zn (adatom) + Al (top layer) → Zn (top layer) + Al (adatom), on AlN(11-20), with its path", "sort": "an adatom's exchange into the top layer", "process": "epitaxy on AlN from the vapour, or its doping, pretreatment or contamination", "equation": "Zn (adatom) + Al (top layer) → Zn (top layer) + Al (adatom)", "surface": "AlN(11-20): the unreconstructed a-plane. It is clean. Before the step it holds one adatom, in the lowest place that was found outside the top layer. The displaced atom ends wherever the lowest path that was found leaves it, which needn't be its own lowest place.", "series": [{"series": "an adatom's exchange into the top layer, as the dopant changes (its sublattice: cation sites; crystal: AlN; face: (11-20); cover: none)", "what_changes": "the dopant", "here": "Zn"}, {"series": "an adatom's exchange into the top layer, as the crystal changes (dopant: Zn; its sublattice: cation sites; face: (11-20); cover: none)", "what_changes": "the crystal", "here": "AlN"}, {"series": "an adatom's exchange into the top layer, as the face changes (dopant: Zn; its sublattice: cation sites; crystal: AlN; cover: none)", "what_changes": "the face", "here": "(11-20)"}], "method": {"slab": "The slab has 5 atomic layers, and was built at the bulk's r²SCAN+rVV10 lattice constants. Its lowest layer is held, as is the underside's ending of H. The top's reconstruction and cover were chosen, and weren't tested against others. For this record DFT relaxed all but the 32 held atoms of the slab's 97 (Al₄₀ZnN₄₀H₁₆), in a periodic cell of 10.75 by 9.95 Å at 90° (1.07 nm²) that is 22.5 Å high.", "dft": "Plane-wave PAW DFT in our DFT code, with a cutoff of 510 eV (around which the plane waves fade out), a 2×2 mesh of k-points shifted from Γ by 0.5 and 0.5 of a step, Gaussian smearing of 0.02 eV and a dipole correction. Structures were converged on r²SCAN+rVV10's own forces, to 0.03 eV/Å unless a doubt says otherwise, by our optimiser, in which a learned potential only chooses the next point. Each energy is then a single point with a search for lower electronic states, magnetic ones included. The values in HSE06-D3(BJ), rev-vdW-DF2, RPBE and ωB97M-V are such single points on r²SCAN+rVV10's structures, and not those methods' own minima or saddles. RPBE has no dispersion term, so can put a state that dispersion binds, as it does a large adsorbed molecule, far too high.", "search": "Paths were searched with the potential PET-MAD (PET-MAD-S 1.6, learned from r²SCAN without spin), with D3(BJ) added. It relaxed 28 chains of images to 7 given ends, and found 28 paths, repeats included. 7 of the lowest paths were then tried in DFT. The record gives one that runs downhill from the gas if there is one, and otherwise the lowest, preferring those without side reactions. Each saddle has a negative curvature in DFT, and was followed down on both sides. A lower path, or another reaction altogether, may exist.", "zero_point_terms": "They are harmonic, from the vibrations of 6 atoms at and around the reacting bonds, with all the others held. Each is for r²SCAN+rVV10's own states, and needn't suit a method whose value is between others.", "warnings": "The optimiser's points go through the program's interface for dynamics, which can warn of a trajectory's energy whenever the search jumps to an unrelated structure. A real change of electronic state at a given structure shows against its single point, and is then listed as a doubt."}, "known_errors": ["This sort of step hasn't been checked against measurements. Where 17 of our saddles' energies from the gas were set against experiments, mostly for small molecules on silicon and metals, r²SCAN+rVV10 was off by 0.38 eV on average (70% of their mean size), and too low in 16. On the same structures the error was 0.30 eV (55%) in rev-vdW-DF2, 0.28 eV (51%) in RPBE.", "In 94 random steps of this kind, a second search with two to four times the tries found a path more than 0.1 eV lower, or one with no barrier, in 6, where barriers averaged 1.0 eV. Six slower ones hadn't ended, and neither search can find a mechanism that wasn't among its routes.", "On our structures, mostly of non-metals, VASP's single points repeated 133 of r²SCAN+rVV10's barriers to 0.008 eV on average (1% of their mean size), and 159 reaction energies to 0.012 eV (1%). A finer k-mesh moved such values by under 0.01 eV on average (under 1%), and by 0.17 eV at most.", "Energies are electronic ones, extrapolated to no smearing, with no zero-point, thermal or entropy terms and no spin–orbit coupling. They hold for this slab and coverage, and the slab's size wasn't varied for this case."], "reacting_bonds": {"site_and_mechanism": "the Zn adatom takes a top Al atom's place, and pushes it out onto the surface"}, "outcome": "Three saddles were found on the path.", "values": [{"quantity": "barrier", "definition": "The energy of saddle 2 less that of the surface before the step. It's the path's largest rise from a minimum to a later saddle.", "eV": {"r²SCAN+rVV10": 2.72, "HSE06-D3(BJ)": 2.79, "rev-vdW-DF2": 2.69, "RPBE": 2.69, "ωB97M-V": 2.83}, "agreement": "The slab's 4 methods with dispersion span 0.14 eV, or 5% of r²SCAN+rVV10's value.", "zero_point_term_to_add_eV": {"r²SCAN+rVV10": -0.04}}, {"quantity": "reverse barrier", "definition": "The energy of saddle 1 less that of intermediate 1. It's the largest such rise on the way back from the path's end. In ωB97M-V, another of the path's saddles or minima gives a larger value, which is the one given.", "eV": {"r²SCAN+rVV10": 0.38, "HSE06-D3(BJ)": 0.38, "rev-vdW-DF2": 0.34, "RPBE": 0.38, "ωB97M-V": 0.4}, "agreement": "The slab's 4 methods with dispersion span 0.06 eV, or 16% of r²SCAN+rVV10's value.", "zero_point_term_to_add_eV": {"r²SCAN+rVV10": 0.0}}, {"quantity": "reaction energy", "definition": "The energy of the path's end less that of the surface before the step. It's negative where the step releases energy. The product is the minimum in which this path ends, and may not be the lowest.", "eV": {"r²SCAN+rVV10": 2.49, "HSE06-D3(BJ)": 2.52, "rev-vdW-DF2": 2.39, "RPBE": 2.43, "ωB97M-V": 2.43}, "agreement": "The slab's 4 methods with dispersion agree on the sign, and span 0.13 eV, or 5% of r²SCAN+rVV10's value. RPBE, without dispersion, has the same sign as r²SCAN+rVV10.", "zero_point_term_to_add_eV": {"r²SCAN+rVV10": -0.03}}, {"quantity": "reaction energy to the lowest product found", "definition": "The same equation's energy, to the lowest product of a separate search over sites and conformers, which a learned potential proposed and DFT relaxed. No path to that product was calculated. This case's series take this value. In it Al9 is bonded to N11, Al13, Zn97 and Al29; Zn97 is bonded to N8, N23, N11 and Al9.", "eV": {"r²SCAN+rVV10": 1.93, "HSE06-D3(BJ)": 1.95, "rev-vdW-DF2": 1.9, "RPBE": 1.96, "ωB97M-V": 1.88}, "agreement": "The slab's 4 methods with dispersion agree on the sign, and span 0.07 eV, or 4% of r²SCAN+rVV10's value. RPBE, without dispersion, has the same sign as r²SCAN+rVV10."}], "rate_constants": {"about": "log₁₀ of rates in s⁻¹ over one saddle at one site, by harmonic transition-state theory. Each takes its method's energies, and r²SCAN+rVV10's quantum vibrations of the atoms that the zero-point terms cover, with those under 50 cm⁻¹ raised to that. The spread is that of the methods with dispersion. It isn't the whole error, since tunnelling, other paths, anharmonic motion and the other atoms' entropy are left out. None is given where a barrier is too low for the theory, or from a molecule that the method binds by under 3kT. They haven't been checked against measurements, and aren't rates of growth or etching.", "tables": [{"of": "From the surface before the step over saddle 2.", "rates": [{"celsius": 1100, "log10_per_second": {"r²SCAN+rVV10": 2.7, "HSE06-D3(BJ)": 2.4, "rev-vdW-DF2": 2.8, "RPBE": 2.8, "ωB97M-V": 2.3}, "spread_in_decades": 0.5}, {"celsius": 1350, "log10_per_second": {"r²SCAN+rVV10": 4.3, "HSE06-D3(BJ)": 4.0, "rev-vdW-DF2": 4.3, "RPBE": 4.3, "ωB97M-V": 3.9}, "spread_in_decades": 0.4}, {"celsius": 1600, "log10_per_second": {"r²SCAN+rVV10": 5.4, "HSE06-D3(BJ)": 5.2, "rev-vdW-DF2": 5.5, "RPBE": 5.5, "ωB97M-V": 5.1}, "spread_in_decades": 0.4}]}, {"of": "Backwards from intermediate 1 over saddle 1. In ωB97M-V another saddle or minimum gives a larger rise, so there the step is probably slower.", "rates": [{"celsius": 1100, "log10_per_second": {"r²SCAN+rVV10": 11.5, "HSE06-D3(BJ)": 11.5, "rev-vdW-DF2": 11.6, "RPBE": 11.5, "ωB97M-V": 11.7}, "spread_in_decades": 0.2}, {"celsius": 1350, "log10_per_second": {"r²SCAN+rVV10": 11.7, "HSE06-D3(BJ)": 11.7, "rev-vdW-DF2": 11.8, "RPBE": 11.7, "ωB97M-V": 11.9}, "spread_in_decades": 0.2}, {"celsius": 1600, "log10_per_second": {"r²SCAN+rVV10": 11.9, "HSE06-D3(BJ)": 11.9, "rev-vdW-DF2": 12.0, "RPBE": 11.9, "ωB97M-V": 12.0}, "spread_in_decades": 0.1}]}]}, "states": {"about": "All of these are r²SCAN+rVV10's, unless a key names another method. An atom's number is its place in the cell, and a bonded neighbour is any atom within about 1.3 times the sum of the covalent radii, which at a saddle can be a mere contact. Energies count from the surface before the step, with any arriving gas far away. An imaginary wavenumber is from DFT's curvature along a direction that the optimiser's model gave, so its size is a lower limit. A slab's gap and edges are those of the whole thin slab at its k-points, surface states and underside included, so they aren't the material's own. Those points omit Γ, so they can overstate even the slab's gap, and serve only to compare states. The dipole is the whole cell's, and is positive where its positive end is on top.", "in_order": [{"state": "the surface before the step", "is": "a minimum", "energy_eV": 0.0, "bonded_neighbours_Å": {"Al9": "N8 1.78, N11 1.82, N23 1.83", "Zn97": "N11 2.10, Al13 2.52, Al29 3.02"}, "bader_charges_e": {"Al9": 2.44, "Zn97": -0.05}, "gap_eV": {"r²SCAN+rVV10": 2.63, "HSE06-D3(BJ)": 3.1}, "band_edges_from_the_vacuum_eV": {"r²SCAN+rVV10": {"highest_filled": -5.05, "lowest_empty": -2.42}, "HSE06-D3(BJ)": {"highest_filled": -5.22, "lowest_empty": -2.13}}, "dipole_e_Å": 0.76}, {"state": "the path's start", "is": "a minimum", "energy_eV": 0.0}, {"state": "saddle 1", "is": "a saddle", "energy_eV": 1.57, "imaginary_wavenumber_per_cm": 145, "bonded_neighbours_Å": {"Al9": "N8 1.82, N23 1.89, N3 2.31, Zn97 2.38", "Zn97": "N11 1.92, Al9 2.38"}, "bader_charges_e": {"Al9": 2.27, "Zn97": -0.05}, "gap_eV": {"r²SCAN+rVV10": 2.06, "HSE06-D3(BJ)": 2.58}, "dipole_e_Å": 0.75, "other_bonds_since_the_reactants": "N3–Al9 and Al9–Zn97 formed, and Al9–N11 and Al13–Zn97 parted"}, {"state": "intermediate 1", "is": "a minimum", "energy_eV": 1.2, "bonded_neighbours_Å": {"Al9": "N8 1.83, N23 1.94, N3 2.07, Zn97 2.43", "Zn97": "N11 1.94, Al9 2.43, Al29 3.06"}, "bader_charges_e": {"Al9": 2.28, "Zn97": -0.05}, "gap_eV": {"r²SCAN+rVV10": 2.58, "HSE06-D3(BJ)": 3.09}, "dipole_e_Å": 0.84, "other_bonds_since_the_reactants": "Al1–N11, N3–Al9, Al6–N16 and Al9–Zn97 formed, and Al9–N11 and Al13–Zn97 parted"}, {"state": "saddle 2", "is": "a saddle", "energy_eV": 2.72, "imaginary_wavenumber_per_cm": 67, "bonded_neighbours_Å": {"Al9": "N3 1.98, N8 1.99, Al6 2.48", "Zn97": "N11 1.89, N23 2.03, N8 2.38"}, "bader_charges_e": {"Al9": 1.27, "Zn97": 0.69}, "gap_eV": {"r²SCAN+rVV10": 2.07, "HSE06-D3(BJ)": 2.68}, "dipole_e_Å": 0.7, "other_bonds_since_the_reactants": "N3–Al9, N8–Zn97 and N23–Zn97 formed, and Al9–N11, Al9–N23 and Al13–Zn97 parted"}, {"state": "intermediate 2", "is": "a minimum", "energy_eV": 2.52, "other_bonds_since_the_reactants": "N3–Al9, N8–Zn97 and N23–Zn97 formed, and N8–Al9, Al9–N11, Al9–N23 and Al13–Zn97 parted"}, {"state": "saddle 3", "is": "a saddle", "energy_eV": 2.52, "imaginary_wavenumber_per_cm": 46, "bonded_neighbours_Å": {"Al9": "N3 1.85, Al21 2.99, Al6 3.06, Zn97 3.07", "Zn97": "N11 1.92, N8 1.94, N23 2.04, Al9 3.07"}, "bader_charges_e": {"Al9": 0.88, "Zn97": 0.98}, "gap_eV": {"r²SCAN+rVV10": 2.24, "HSE06-D3(BJ)": 3.02}, "dipole_e_Å": 0.82, "other_bonds_since_the_reactants": "N3–Al9, N8–Zn97 and N23–Zn97 formed, and N8–Al9, Al9–N11, Al9–N23 and Al13–Zn97 parted"}, {"state": "the path's end", "is": "a minimum", "energy_eV": 2.49, "bonded_neighbours_Å": {"Al9": "N3 1.83, Al5 2.88, Al21 2.96, Al1 3.12", "Zn97": "N8 1.93, N11 1.93, N23 2.03"}, "bader_charges_e": {"Al9": 0.85, "Zn97": 1.02}, "gap_eV": {"r²SCAN+rVV10": 2.16, "HSE06-D3(BJ)": 2.95}, "dipole_e_Å": 0.89, "other_bonds_since_the_reactants": "N3–Al9, Al5–Al9, N8–Zn97 and N23–Zn97 formed, and N8–Al9, Al9–N11, Al9–N23 and Al13–Zn97 parted"}]}, "structures": {"about": "Positions in Å of the reacting groups and the atoms that hold them, with the vacuum along +z. The slab is periodic in its plane, so two bonded atoms may be printed a cell apart. The minima and saddles are r²SCAN+rVV10's.", "the path's start": "Al1 0.75 0.13 13.31; N3 0.89 1.90 13.48; Al5 4.65 2.57 13.32; Al6 -0.75 2.59 13.32; N8 -0.92 4.36 13.49; Al9 0.72 5.03 13.30; N11 0.90 6.82 13.53; Al13 4.56 7.55 13.53; Al21 1.81 2.49 11.99; N23 1.79 4.39 11.95; Al29 1.83 7.46 11.96; Zn97 2.50 7.03 14.88", "saddle 1": "Al1 0.76 0.18 13.33; N3 0.88 2.01 13.47; Al5 4.66 2.59 13.32; Al6 -0.90 2.47 13.31; N8 -0.94 4.24 13.51; Al9 0.88 4.31 13.62; N11 0.94 7.11 13.62; Al13 4.65 7.57 13.33; Al21 1.83 2.46 11.90; N23 1.80 4.34 11.98; Al29 1.80 7.50 12.04; Zn97 1.66 6.05 15.05", "saddle 2": "Al1 0.78 -0.01 13.37; N3 0.85 1.84 13.58; Al5 4.65 2.60 13.33; Al6 -0.93 2.29 13.23; N8 -0.85 4.06 13.62; Al9 0.65 3.43 14.75; N11 0.93 7.27 13.57; Al13 4.63 7.57 13.33; Al21 1.79 2.53 12.01; N23 1.83 4.40 11.95; Al29 1.82 7.54 11.98; Zn97 1.12 5.39 13.58", "saddle 3": "Al1 0.75 -0.04 13.33; N3 0.92 1.82 13.55; Al5 4.66 2.60 13.35; Al6 -0.79 2.58 13.31; N8 -0.96 4.31 13.57; Al9 1.83 2.70 14.90; N11 0.92 7.10 13.56; Al13 4.63 7.57 13.33; Al21 1.83 2.51 11.92; N23 1.82 4.36 11.94; Al29 1.80 7.48 12.01; Zn97 0.76 5.19 13.48", "the path's end": "Al1 0.74 -0.09 13.31; N3 0.93 1.78 13.57; Al5 4.65 2.60 13.39; Al6 -0.76 2.58 13.34; N8 -0.95 4.32 13.56; Al9 2.19 2.21 14.83; N11 0.92 7.13 13.56; Al13 4.63 7.56 13.33; Al21 1.83 2.51 11.91; N23 1.82 4.36 11.94; Al29 1.81 7.48 11.99; Zn97 0.75 5.21 13.44"}, "run_times": ["relaxations with the learned potential PET-MAD and D3(BJ), 5 runs (97 atoms): 78 to 136 s each on 8 vCPUs (AMD EPYC).", "r²SCAN+rVV10 relaxation in our DFT code, with the learned potential PET-MAD choosing the steps, 4 runs (97 atoms): 31 to 107 s each on 16 vCPUs (AMD EPYC, AMD EPYC 9755, Intel Xeon).", "r²SCAN+rVV10 single point in our DFT code, with a search for lower electronic states, 11 runs (97 atoms): 65 to 177 s each on 16 vCPUs (AMD EPYC, AMD EPYC 9755, Intel Xeon).", "search for the step's paths with the learned potential PET-MAD and D3(BJ) (97 atoms): 2,671 s on 16 vCPUs (AMD EPYC).", "r²SCAN+rVV10 search for saddles and their ends in our DFT code, with the learned potential PET-MAD choosing the steps (97 atoms): 1,237 s on 16 vCPUs (AMD EPYC).", "rev-vdW-DF2 single point in our DFT code, with a search for lower electronic states, 3 runs (97 atoms): 38 to 82 s each on 16 vCPUs (AMD EPYC, AMD EPYC 9755, Intel Xeon).", "RPBE single point in our DFT code, with a search for lower electronic states, 3 runs (97 atoms): 46 to 88 s each on 16 vCPUs (AMD EPYC, AMD EPYC 9755, Intel Xeon).", "HSE06-D3(BJ) single point in our DFT code, with a search for lower electronic states, 3 runs (97 atoms): 194 to 352 s each on 16 vCPUs (AMD EPYC, Intel Xeon, Intel Xeon 6975P-C).", "ωB97M-V single point in our DFT code, with a search for lower electronic states, 3 runs (97 atoms): 827 to 2,013 s each on 16 vCPUs (AMD EPYC, AMD EPYC 9755, Intel Xeon).", "rev-vdW-DF2 single points on 4 structures in our DFT code, with a search for lower electronic states (97 atoms): 639 s on 16 vCPUs (Intel Xeon).", "RPBE single points on 4 structures in our DFT code, with a search for lower electronic states (97 atoms): 383 s on 16 vCPUs (AMD EPYC 9755).", "HSE06-D3(BJ) single points on 4 structures in our DFT code, with a search for lower electronic states (97 atoms): 1,565 s on 16 vCPUs (Intel Xeon).", "ωB97M-V single points on 4 structures in our DFT code, with a search for lower electronic states (97 atoms): 2,664 s on 16 vCPUs (AMD EPYC).", "r²SCAN+rVV10 force constants by finite differences in our DFT code, 6 runs (97 atoms): 192 to 974 s each on 16 vCPUs (AMD EPYC, Intel Xeon, Intel Xeon 6975P-C)."]}